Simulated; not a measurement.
{"formula": "Zn2InCr3S8", "space_group": "R-3m", "property": "phonon spectrum", "method": {"name": "harmonic phonons by finite displacements in r²SCAN", "program": "The DFT code for the forces and phonopy 4.13 for the interpolation, with our own scripts for the force constants and sums", "known_error": "In our tests of r²SCAN on magnetic insulators, mostly with a U, the highest optical frequency at Γ, without any longitudinal shift, was typically 1% from the measured one and at worst 35% (17 crystals), and the entropy, which lacks the spins' part, up to 22% too low (4)."}, "notes": ["The force constants are from frozen waves at 4 distinct wavevectors, on a superlattice that is at least 14 Å across.", "The LO–TO splitting is from Born charges and ε∞ found by perturbation theory with PBEsol+U, on the crystal as relaxed in PBEsol+U, with a U of 2.8 eV on Cr, so the longitudinal modes and the highest frequency are less sure than the rest.", "The optical frequencies at Γ are without the shift of the longitudinal modes.", "The sums over the modes are given whether or not the crystal survives to each temperature, and leave out anharmonicity, thermal expansion and the spins' part.", "An instability between the calculated wavevectors could be missed, as could a weak one to a uniform strain.", "The Debye temperature is that of a Debye spectrum with the same mean frequency, and can lie far from the usual one, which rests on the sound waves.", "The dispersion's lines are in the reciprocal axes of the conventional cell, and run from Γ up to the wave that doubles the primitive cell. A point with * is interpolated, which is least sure for the lowest branches, and can make a real mode imaginary. At ζ = 0 the longitudinal modes have their shift for that direction.", "Wavevectors q are in the reciprocal axes of the conventional cell.", "The remaining notes are on the crystal's structure and ground state.", "r²SCAN can choose the wrong magnetic order, or give one to a crystal that really has none."], "caution": "The crystal's structure or ground state is in some doubt; see the notes after the results.", "values": {"has_imaginary_modes": false, "highest_frequency_cm-1": 386, "optical_frequencies_at_gamma_cm-1": [88, 88, 92, 120, 124, 124, 132, 132, 137, 178, 178, 208, 227, 227, 238, 240, 240, 242, 242, 265, 277, 280, 280, 280, 280, 295, 300, 300, 316, 317, 317, 326, 332, 332, 337, 356, 356, 378, 380], "highest_longitudinal_frequency_at_gamma_cm-1": 382, "frequencies_at_zone_boundary_cm-1": {"q = (1/2, 0, 1/2)": [60, 65, 91, 94, 101, 103, 103, 120, 122, 138, 171, 176, 176, 184, 185, 194, 200, 236, 247, 248, 249, 267, 267, 268, 275, 277, 290, 294, 296, 298, 298, 309, 313, 318, 324, 327, 334, 339, 360, 364, 370, 386], "q = (0, 0, 3/2)": [69, 69, 71, 71, 109, 116, 126, 126, 132, 149, 149, 153, 168, 180, 180, 235, 235, 240, 240, 249, 261, 265, 265, 272, 272, 280, 280, 281, 281, 286, 293, 302, 316, 316, 330, 330, 334, 345, 349, 349, 383, 385], "q = (0, 1/2, 1)": [74, 75, 91, 101, 112, 117, 122, 124, 125, 141, 170, 173, 174, 182, 186, 186, 192, 237, 237, 244, 262, 271, 273, 275, 276, 278, 285, 288, 297, 297, 303, 312, 312, 324, 326, 330, 330, 342, 351, 361, 369, 370]}, "dispersion_cm-1": {"(ζ, 0, 0)": {"ζ = 0": [0, 0, 0, 88, 91, 92, 120, 124, 126, 132, 132, 137, 178, 179, 208, 227, 227, 238, 241, 241, 242, 243, 265, 277, 280, 280, 280, 280, 295, 300, 301, 316, 317, 326, 332, 332, 335, 337, 356, 371, 378, 380], "ζ = 3/4*": [61, 72, 82, 98, 101, 115, 120, 121, 130, 135, 142, 153, 177, 183, 192, 215, 220, 241, 243, 250, 250, 255, 268, 273, 278, 281, 286, 288, 289, 293, 294, 311, 312, 320, 327, 331, 332, 342, 349, 362, 375, 381], "ζ = 3/2": [74, 75, 91, 101, 112, 117, 122, 124, 125, 141, 170, 173, 174, 182, 186, 186, 192, 237, 237, 244, 262, 271, 273, 275, 276, 278, 285, 288, 297, 297, 303, 312, 312, 324, 326, 330, 330, 342, 351, 361, 369, 370]}, "(ζ, ζ, 0)": {"ζ = 0": [0, 0, 0, 88, 91, 92, 120, 124, 126, 132, 132, 137, 178, 179, 208, 227, 227, 238, 241, 241, 242, 243, 265, 277, 280, 280, 280, 280, 295, 300, 301, 316, 317, 326, 332, 332, 335, 337, 356, 371, 378, 380], "ζ = 1/3*": [68, 82, 91, 95, 107, 116, 117, 121, 125, 136, 164, 169, 179, 179, 188, 192, 215, 217, 239, 251, 255, 265, 266, 266, 277, 285, 288, 294, 295, 301, 303, 310, 315, 317, 324, 332, 336, 339, 352, 366, 366, 376], "ζ = 1/2": [74, 75, 91, 101, 112, 117, 122, 124, 125, 141, 170, 173, 174, 182, 186, 186, 192, 237, 237, 244, 262, 271, 273, 275, 276, 278, 285, 288, 297, 297, 303, 312, 312, 324, 326, 330, 330, 342, 351, 361, 369, 370]}, "(0, 0, ζ)": {"ζ = 0": [0, 0, 0, 88, 88, 92, 120, 124, 124, 132, 132, 137, 178, 178, 227, 227, 228, 238, 241, 241, 242, 242, 269, 277, 280, 280, 280, 280, 295, 300, 300, 317, 317, 321, 326, 332, 332, 349, 356, 356, 380, 382], "ζ = 3/4*": [41, 41, 84, 84, 87, 101, 119, 126, 126, 134, 138, 138, 180, 180, 210, 234, 234, 240, 240, 243, 248, 248, 264, 277, 277, 281, 281, 282, 291, 292, 292, 316, 316, 316, 331, 331, 331, 346, 352, 352, 382, 383], "ζ = 3/2": [69, 69, 71, 71, 109, 116, 126, 126, 132, 149, 149, 153, 168, 180, 180, 235, 235, 240, 240, 249, 261, 265, 265, 272, 272, 280, 280, 281, 281, 286, 293, 302, 316, 316, 330, 330, 334, 345, 349, 349, 383, 385]}}, "density_of_states": {"bin_width_cm-1": 20, "percent_of_modes": [0, 0, 1, 3, 5, 7, 8, 2, 5, 5, 3, 4, 8, 9, 13, 7, 9, 5, 5, 1]}, "mean_frequency_cm-1": 234, "mean_frequency_by_element_cm-1": {"Zn": 144, "In": 129, "Cr": 233, "S": 271}, "debye_temperature_of_the_mean_frequency_K": 450, "widest_gap_cm-1": 0, "zero_point_energy_meV_per_atom": 43.6, "vibrational_free_energy_meV_per_atom": {"50 K": 43, "100 K": 41, "200 K": 28, "298 K": 6, "600 K": -103, "1000 K": -306}, "vibrational_entropy_J_per_K_mol_atoms": {"50 K": 1.7, "100 K": 6.8, "200 K": 17.6, "298 K": 25.9, "600 K": 42.3, "1000 K": 54.8}, "isochoric_heat_capacity_J_per_K_mol_atoms": {"50 K": 4.0, "100 K": 11.2, "200 K": 19.4, "298 K": 22.2, "600 K": 24.2, "1000 K": 24.7}, "isochoric_specific_heat_at_298_K_J_per_g_K": 0.472, "mean_on_site_force_constant_N_per_m": {"Zn": 96, "In": 156, "Cr": 188, "S": 149}, "rms_displacement_along_one_axis_at_298_K_Å": {"Zn": 0.092, "In": 0.091, "Cr": 0.074, "S": 0.08}, "rms_displacement_along_one_axis_at_0_K_Å": {"Zn": 0.046, "In": 0.039, "Cr": 0.041, "S": 0.048}, "rms_displacement_by_axis_at_298_K_Å": {"Zn": {"c": 0.097, "perpendicular to c": 0.09}, "In": {"c": 0.077, "perpendicular to c": 0.097}, "Cr": {"c": 0.076, "perpendicular to c": 0.074}, "S": {"c": 0.081, "perpendicular to c": 0.079}}}, "structure": {"cell": {"a": 7.165, "c": 17.744}, "sites": [["Zn", "6c", 0, 0, 0.3758], ["In", "3a", 0, 0, 0], ["Cr", "9d", 0.5, 0, 0.5], ["S", "6c", 0, 0, 0.2409], ["S", "18h", 0.1593, 0.8407, 0.0922]], "relaxed_in": "r²SCAN", "starting_structure": "a calculated one, made by putting other elements into a structure from the Materials Project or the Crystallography Open Database and relaxing it with the learned potential PET-OMat"}, "ground_state": {"method": "r²SCAN", "program": "dft", "energy_above_hull_meV_per_atom": 22, "magnetic_order": "antiferromagnetic"}, "notes_on_the_results": {"notes": ["The zone's boundary is listed only where a wave doubles the cell. The softest mode there has 60% of its kinetic energy on In, 22% on S and 11% on Zn, and moves the atoms mostly perpendicular to c. In moves furthest.", "The spectrum has no gap wider than 6 cm⁻¹.", "The forces are those of its calculated antiferromagnetic order at 0 K.", "The remaining notes are on the crystal's structure and ground state.", "Without a U, the gap in r²SCAN of a compound with moments on an open d shell can be several times too narrow."]}, "run_times": {"this_property": ["r²SCAN single point, 48 runs (spin-polarised): from 18 s (28 atoms, 64 k-points) to 91 s (56 atoms, 32 k-points) on 16 vCPUs, summing to 42 min.", "PBEsol+U single point (28 atoms, 25 k-points, spin-polarised): 16 s on 4 vCPUs (AMD EPYC).", "PBEsol+U single point (28 atoms, 108 k-points, spin-polarised): 12 s on 16 vCPUs (AMD EPYC).", "PBEsol+U relaxation (28 atoms, 25 k-points, spin-polarised, 5 steps): 12 s on 16 vCPUs (AMD EPYC).", "PBEsol+U single point with band energies, 2 runs (28 atoms, 108 k-points, spin-polarised): 25 s (bands at 27 k-points) and 26 s (bands at 35 k-points) on 16 vCPUs (AMD EPYC).", "PBEsol+U DFPT permittivity and Born charges with their ground state (28 atoms, 32 k-points, further k-points of its own for the field's response, spin-polarised): 2.1 min on 16 vCPUs (AMD EPYC).", "phonopy, phonon spectrum and thermal properties from given force constants (14 atoms): 6 s on 4 vCPUs (AMD EPYC).", "phonopy, phonon density of states from given force constants (14 atoms): 4 s on 4 vCPUs (AMD EPYC).", "phonopy, phonon dispersion from given force constants (14 atoms): 1 s on 4 vCPUs (AMD EPYC).", "Together these used 12 vCPU-hours."]}}